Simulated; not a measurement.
{"formula": "Sc8CoAl2", "space_group": "Immm", "property": "Bader charges", "method": {"name": "r²SCAN, with Bader's analysis of the density", "program": "our DFT code", "known_error": "In our tests on over 100 crystals, our DFT code's and VASP's mean charges of an element differed by 0.01 e in the median, and by about 0.3 e at most, in perchlorates, where our DFT code's match a calculation with all the electrons."}, "notes": ["Sites are numbered by element in the order of the structure's list, and are given only where an element's atoms differ by 0.05 e or more.", "A Bader charge is not an oxidation state: in a salt it's usually smaller, and in an alloy it also counts how the atoms share the space.", "Our own script averages the atoms' charges, and gives any maximum of the density on a bond between two like atoms of a non-metal or metalloid to those atoms.", "Electrons between the atoms, as in an electride, count as an atom's unless the density has a maximum there.", "The remaining notes are on the crystal's structure and ground state.", "r²SCAN puts the magnetic metals Cr, Fe and Co too low in energy beside many of their compounds, so one that has been made can seem unstable, most of all where that element is among its competing phases.", "r²SCAN can give a metal moments that are too large, or that the real one lacks, and can choose the wrong order."], "values": {"mean_charges_e": {"Sc": 1.08, "Co": -3.34, "Al": -2.66}, "charges_of_unlike_sites_e": {"Sc1": 1.1, "Sc2": 1.04, "Sc3": 1.1}, "mean_basin_volumes_Å3": {"Sc": 15.0, "Co": 34.8, "Al": 38.5}}, "structure": {"cell": {"a": 4.973, "b": 6.409, "c": 14.556}, "sites": [["Sc", "4g", 0, 0.248, 0], ["Sc", "4i", 0, 0, 0.191], ["Sc", "8l", 0, 0.2382, 0.3736], ["Co", "2b", 0, 0.5, 0.5], ["Al", "4j", 0.5, 0, 0.3148]], "relaxed_in": "r²SCAN", "starting_structure": "a calculated one from the Alexandria database"}, "ground_state": {"method": "r²SCAN", "program": "our DFT code", "energy_above_hull_meV_per_atom": 45, "magnetic_order": "ferrimagnetic"}, "run_times": {"this_property": ["Our DFT code, r²SCAN single point with Bader charges (11 atoms, 480 k-points, spin-polarised): 45 s on 16 vCPUs (AMD EPYC)."]}}